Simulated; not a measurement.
{"formula": "GdVO4", "space_group": "I4_1/amd", "property": "relaxed structure and ground state", "method": {"name": "LDA", "program": "dft", "in_general": "The crystal is relaxed with density functional theory in a plane-wave PAW code, using LDA, the local density approximation, with spin. DFT starts from a learned potential's guess (PET-MAD or PET-OMat) where that lies near the starting structure, and from the starting structure too where the guess goes far. A few collinear magnetic orders are tried wherever a moment survives, and the relaxation keeps the starting symmetry unless such an order lowers it. All this is at 0 K, for perfectly ordered crystals, without zero-point energy, spin–orbit coupling, a Hubbard U or long-range dispersion forces.", "caveats": ["Its PAW files were made for PBE, and in tests two programs' LDA formation energies typically differed by 0.01 eV per atom, and by 0.02 in oxides."]}, "values": {"volume_Å3_per_atom": 13.13, "density_g_per_cm3": 5.74, "formation_energy_eV_per_atom": -3.305, "band_gap_eV": 2.97, "least_direct_gap_eV": 2.97, "magnetic_order": "antiferromagnetic", "net_spin_moment_μB_per_formula_unit": 0.0, "largest_atomic_spin_moment_μB": 6.79}, "structure": {"origin_choice": 2, "cell": {"a": 7.11, "c": 6.236}, "sites": [["Gd", "4a", 0, 0.75, 0.125], ["V", "4b", 0, 0.25, 0.375], ["O", "16h", 0, 0.0664, 0.2013]], "relaxed_in": "LDA", "starting_structure": "a measured one from the Crystallography Open Database", "before_relaxation": {"space_group": "I4_1/amd", "origin_choice": 2, "cell": {"a": 7.19, "c": 6.33}, "sites": [["Gd", "4a", 0, 0.75, 0.125], ["V", "4b", 0, 0.25, 0.375], ["O", "16h", 0, 0.06, 0.225]]}}, "measured": ["Measured at an unlisted temperature: a = 7.190 Å and c = 6.330 Å (Milligan and Vernon, Journal of Physical Chemistry 56, 145, 1952; COD 1527824). The relaxed volume is 3.7% smaller. In the measured cell, the relaxed fractional coordinates put every atom within 0.16 Å of its measured place."], "notes_on_the_results": {"notes": ["Relaxed GdVO₄: space group I4_1/amd, 12 atoms in the primitive cell, 13.13 Å³ per atom, 5.74 g/cm³", "Neighbours: Gd has 8 O (4 at 2.30 and 4 at 2.42 Å) [distorted GdO₈ triangular dodecahedron]. V has 4 O at 1.70 Å [VO₄ tetrahedron, angles 101 to 114°]. O has 1 V at 1.70 Å and 2 Gd at 2.30 and 2.42 Å. The shortest Gd–V distance is 3.12 Å, Gd–Gd 3.88 Å and V–V 3.88 Å.", "DFT ends in this structure both from the starting structure and from a learned potential's guess.", "Formation energy: −3.305 eV per atom, from hcp Gd (space group P6_3/mmc, antiferromagnetic in LDA, unlike the real metal), bcc V (space group Im-3m) and O₂ molecules.", "Magnetism: antiferromagnetic, with no net moment. Spins are opposed in all of the Gd–Gd pairs at 3.88 Å. The spins form alternating (110) layers, 2.5 Å apart. The moments within atomic spheres, whose radii are about 0.4 of each atom's shortest bond and so grow with it, are Gd ±6.79 μB.", "This is the lowest state found from seven collinear starts. On the structure relaxed from parallel spins, rougher runs with fewer k-points give the states these energies in meV per Gd, by the share of Gd–Gd pairs that are opposed: this order (all at 3.88 Å and none at 7.11 Å), −2.9; 3/4 at 3.88 Å and half at 7.11 Å, −2.2; 3/4 at 3.88 Å and none at 7.11 Å, −2.1; half at 3.88 Å and all at 7.11 Å, −1.6; parallel, 0. With the full k-points, and relaxed only where that promised a gain, this state lies 2.9 meV per Gd below parallel spins. Relaxing this order promised next to no gain, so its structure is the one to which the parallel start relaxed. The list leaves out further states, from −1.4 up.", "Band gap (LDA): 2.97 eV, direct, at Γ."]}, "run_times": {"this_calculation": ["LDA single point, 13 runs (spin-polarised): from 6 s (12 atoms, 4×4×4 k-mesh) to 27 s (48 atoms, 16 k-points, light settings) on 4 vCPUs (AMD EPYC), summing to 2.6 min.", "LDA relaxation, 2 runs (12 atoms, spin-polarised): 7 s (32 k-points, 6 steps) and 8 s (4×4×4 k-mesh, 5 steps) on 4 vCPUs (AMD EPYC).", "LDA single point with band energies, 2 runs (12 atoms, 256 k-points, spin-polarised): 14 s (bands at 4 k-points) and 24 s (bands at 60 k-points) on 4 vCPUs (AMD EPYC).", "Together these used 14 vCPU-minutes."]}}